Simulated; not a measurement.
{"material": "amorphous SiO₂/largely crystalline HfO₂ with an oxide layer of Be, at 10.9×10¹⁴ cations/cm²", "family": "thinner and thicker dipole layers between amorphous silica and largely crystalline hafnia", "design": {"dopant": "Be", "codopant": null, "share": 50, "cations": 12}, "added_cations_1e14_per_cm2": {"Be": 10.88}, "method": "Learned potentials made this structure. NEP89 quenched the two films, and PET-MAD relaxed them, and then, with every mass set to 25 u, melted the middle of the stack at 5000 K, held it at 3200 K for 4.5 ps, cooled it to 1400 K in 9 ps and then to 100 K, and relaxed it. r²SCAN at 500 eV (PAW, Γ point, dipole correction) then relaxed it for up to 12 steps, towards 0.12 eV/Å. Atoms tagged 0 stayed where the potentials put them, and those tagged 2 moved as one body. The undoped stacks' and crystalline oxides' values were calculated beforehand in the DFT code, with the same PAW files. A threshold shift is the vacuum step of a blank, which is the same stack with a layer of HfO₂, less this stack's. The blank's layer has as many cations as this one. What HSE06 adds to the blank is taken from a blank with eight. No cell was tested for whether bonds still join the silica to the hafnia.", "check_against_measurements": "At this dose the method failed its check. With La, Al and Y, mean shifts from the blank were 0.37 V off, where predicting no shift gives 0.29, though the three came out in the measured order. From the stack with no layer, which wasn't the check's zero, they were 0.20 V off. The measured values were interpolated or scaled from other doses, and the other elements and quantities are unchecked at this one. No measured shift was compared for Be.", "limits": "There is no silicon channel, gate metal or fixed charge, and the layer was put at the interface by hand. The potentials have no explicit long-range electrostatics. PET-MAD's energies favour large dipoles more than r²SCAN's do, so it probably exaggerates differences between layers. The slab's free faces can set its gap. The melt's height is fixed by an assumed volume for each oxide, which the added thickness mostly repeats.", "note": "This is one small glass. Its step scatters from glass to glass by 0.6 to 1.2 V, depending on the layer, so only the mean of many is a prediction. A state's shares are as the DFT code divides it among the atoms, and another division would give other shares.", "zero_of_the_shifts": "The blank only adds HfO₂ to HfO₂, which should shift nothing, yet its vacuum step lies 0.41 ± 0.05 V from that of the stack with no layer, for an unknown cause. So the zero of these shifts is unsure by about that much, and those from the blank were mostly more negative than the measured ones. This layer's mean shift is negative from the blank and positive from the stack with no layer, so the calculation doesn't show which way it moves a threshold.", "threshold_shift_of_all_cells_V": {"mean": -0.054, "standard_error": 0.084, "cells": 128, "mean_from_the_stack_with_no_layer": 0.356}, "r2SCAN": {"vacuum_step_hafnia_less_silica_eV": -1.32, "slab_gap_eV": 4.056, "highest_filled_state_shares": {"O": 0.94, "Si": 0.04, "Hf": 0.0, "Be": 0.02}, "lowest_empty_state_shares": {"O": 0.4, "Si": 0.0, "Hf": 0.6, "Be": 0.0}, "threshold_shift_V": -0.244, "largest_force_left_eV_per_angstrom": 0.075, "dopants": {"Be": {"effective_coordination_number": 3.27, "oxygen_bond_angstrom": 1.581, "share_of_its_oxygens_on_Si": 0.41, "share_of_its_oxygens_on_Hf": 0.66}}, "Si_O_Si_bridges": 40, "oxygens_on_one_Si": 16, "O_O_bonds": 0}, "structure_from_the_learned_potentials": {"cell_angstrom": [10.5, 10.5, 28.0], "elements": "O O O O O O Si O O O O O Si Si O O Si O O Si O O Si Si O O O Si O Si Si O O O O O Si O O O Si O O Si Si Si O Si Si Si Si Si O O Si Si O O O O O Si O O Si O O O O O O O Hf O Hf Hf O Hf Hf Hf O Hf O O O O O O O Hf Hf O Hf Hf O O O O Hf O O O Hf O O O O Hf O O O O O Hf O O O Hf Hf Hf O Hf O O O Hf Hf O O O O O O O O O O Hf Hf O O O Hf O Be Be O O Be O O O Be O O Be Be Be Be O O Be O O Be Be Be O", "tags": "110111010000111101000011111101010110011010100010111110011111100110000001211121212222122121212111212211212112111221112111122221221122122221211122111111111111111111111111", "positions_angstrom": [[0.001, 6.745, 14.123], [9.123, 1.043, 15.652], [5.738, 10.232, 6.149], [1.123, 3.689, 14.142], [3.518, 3.534, 11.509], [2.456, 9.854, 9.985], [6.43, 6.566, 7.378], [1.947, 5.46, 10.744], [1.25, 0.537, 7.262], [0.655, 1.933, 5.142], [3.642, 8.702, 6.588], [6.142, 5.999, 8.899], [7.49, 3.531, 16.007], [5.149, 6.819, 9.863], [10.061, 1.325, 8.948], [2.056, 5.47, 15.616], [0.728, 7.141, 7.778], [2.247, 1.918, 9.288], [9.621, 7.134, 5.232], [8.644, 1.46, 8.117], [10.139, 5.967, 7.536], [3.02, 0.403, 5.469], [3.277, 5.109, 11.61], [6.82, 1.16, 12.352], [2.961, 5.48, 13.16], [7.848, 2.033, 11.469], [7.657, 0.496, 13.576], [0.274, 3.014, 12.853], [0.461, 9.756, 5.037], [2.546, 4.498, 14.389], [0.999, 1.764, 8.299], [4.522, 5.975, 11.076], [2.16, 6.698, 7.126], [0.93, 7.434, 9.329], [5.782, 3.233, 10.436], [4.944, 6.432, 6.663], [1.363, 0.512, 5.646], [7.737, 2.53, 8.874], [6.266, 10.419, 11.457], [7.773, 0.113, 7.891], [3.334, 0.637, 9.46], [8.379, 9.39, 5.72], [7.823, 6.093, 12.65], [7.14, 9.61, 6.777], [4.124, 10.233, 6.527], [3.674, 7.267, 7.298], [4.015, 8.944, 11.865], [10.28, 2.947, 6.127], [0.929, 6.7, 10.74], [5.62, 8.978, 11.715], [9.178, 0.533, 14.113], [7.346, 3.12, 10.325], [8.166, 4.503, 10.537], [0.056, 8.493, 7.183], [9.87, 8.713, 5.73], [2.496, 9.316, 11.528], [10.077, 1.704, 13.49], [9.954, 6.331, 11.174], [6.759, 4.548, 17.092], [6.191, 8.343, 13.079], [5.515, 2.014, 12.841], [9.252, 5.818, 6.18], [8.962, 2.128, 6.665], [6.001, 8.048, 10.461], [8.853, 5.274, 11.778], [9.746, 4.379, 5.536], [3.961, 7.389, 8.893], [6.796, 8.162, 7.441], [7.65, 5.815, 6.585], [4.055, 0.388, 8.02], [0.745, 3.134, 7.442], [1.555, 7.885, 11.737], [5.242, 6.65, 21.433], [8.668, 4.241, 18.979], [5.064, 0.332, 17.058], [0.922, 8.464, 13.798], [5.241, 2.766, 22.906], [6.823, 8.511, 18.859], [3.491, 4.062, 22.536], [1.64, 0.457, 17.751], [1.742, 2.767, 22.909], [6.993, 9.313, 22.534], [10.492, 0.283, 21.148], [6.991, 2.812, 20.952], [5.042, 9.342, 15.482], [5.244, 8.018, 22.904], [5.241, 10.458, 22.958], [5.13, 1.754, 15.697], [3.489, 2.811, 20.952], [10.409, 5.666, 15.743], [3.492, 9.313, 22.534], [10.467, 9.912, 17.309], [6.989, 4.062, 22.536], [0.006, 3.244, 18.925], [8.705, 9.346, 18.951], [1.709, 1.662, 19.338], [3.492, 0.284, 21.144], [6.703, 3.472, 14.655], [8.739, 6.648, 21.434], [10.495, 8.063, 20.948], [1.702, 9.409, 19.102], [7.5, 2.255, 17.103], [10.492, 9.31, 22.535], [3.17, 1.765, 17.194], [3.493, 5.535, 21.147], [9.836, 9.578, 14.083], [5.299, 1.71, 18.971], [1.741, 6.648, 21.432], [9.138, 3.779, 15.75], [0.183, 2.092, 17.244], [5.095, 6.959, 19.362], [8.742, 8.017, 22.905], [8.741, 10.459, 22.963], [6.953, 3.183, 18.879], [3.723, 3.437, 14.658], [0.77, 7.287, 16.885], [10.492, 2.81, 20.954], [8.719, 0.468, 17.644], [10.5, 8.222, 18.667], [3.576, 3.029, 18.827], [8.779, 1.679, 19.281], [5.243, 1.399, 21.434], [3.493, 8.062, 20.95], [1.741, 5.208, 22.959], [5.241, 5.208, 22.961], [5.137, 5.688, 17.736], [1.741, 1.398, 21.436], [8.743, 2.768, 22.909], [6.54, 7.218, 17.396], [4.0, 4.092, 17.13], [8.738, 5.208, 22.962], [6.99, 5.534, 21.146], [1.699, 6.849, 19.296], [6.995, 8.063, 20.949], [1.741, 8.017, 22.903], [6.994, 0.286, 21.146], [1.742, 10.458, 22.962], [3.41, 8.274, 18.828], [10.49, 4.062, 22.538], [6.95, 10.087, 17.33], [5.273, 4.312, 19.261], [8.966, 6.849, 19.255], [8.743, 1.4, 21.437], [10.489, 5.535, 21.148], [1.411, 5.508, 18.603], [3.58, 8.965, 15.711], [7.138, 7.482, 14.954], [3.92, 1.286, 10.8], [9.072, 5.644, 18.243], [8.791, 6.261, 16.728], [3.197, 9.728, 17.061], [1.155, 2.576, 11.629], [6.068, 8.564, 14.65], [1.912, 4.17, 19.141], [3.564, 6.996, 17.218], [3.956, 2.815, 16.103], [4.808, 2.568, 11.393], [5.418, 2.631, 14.34], [2.514, 2.432, 11.007], [2.456, 8.169, 15.051], [0.131, 5.033, 17.857], [2.259, 6.99, 16.216], [1.798, 10.044, 12.754], [5.04, 9.482, 18.855], [7.221, 7.154, 13.453], [7.552, 6.968, 16.278], [9.846, 2.395, 15.958], [9.669, 4.157, 12.62]]}, "structure_after_r2SCAN": {"cell_angstrom": [10.5, 10.5, 28.0], "elements": "O O O O O O Si O O O O O Si Si O O Si O O Si O O Si Si O O O Si O Si Si O O O O O Si O O O Si O O Si Si Si O Si Si Si Si Si O O Si Si O O O O O Si O O Si O O O O O O O Hf O Hf Hf O Hf Hf Hf O Hf O O O O O O O Hf Hf O Hf Hf O O O O Hf O O O Hf O O O O Hf O O O O O Hf O O O Hf Hf Hf O Hf O O O Hf Hf O O O O O O O O O O Hf Hf O O O Hf O Be Be O O Be O O O Be O O Be Be Be Be O O Be O O Be Be Be O", "tags": "110111010000111101000011111101010110011010100010111110011111100110000001211121212222122121212111212211212112111221112111122221221122122221211122111111111111111111111111", "positions_angstrom": [[0.206, 6.743, 14.24], [9.332, 1.037, 15.763], [5.738, 10.232, 6.149], [1.33, 3.683, 14.207], [3.64, 3.564, 11.599], [2.543, 9.877, 10.058], [6.43, 6.566, 7.378], [2.026, 5.474, 10.854], [1.25, 0.537, 7.262], [0.655, 1.933, 5.142], [3.642, 8.702, 6.588], [6.142, 5.999, 8.899], [7.711, 3.516, 16.116], [5.172, 6.847, 9.861], [10.064, 1.318, 8.943], [2.27, 5.454, 15.726], [0.728, 7.141, 7.778], [2.256, 1.907, 9.283], [9.621, 7.134, 5.232], [8.644, 1.46, 8.117], [10.139, 5.967, 7.536], [3.02, 0.403, 5.469], [3.377, 5.138, 11.693], [6.975, 1.131, 12.436], [3.138, 5.496, 13.26], [7.975, 1.985, 11.504], [7.841, 0.498, 13.664], [0.448, 3.015, 12.94], [0.461, 9.756, 5.037], [2.746, 4.49, 14.485], [0.999, 1.764, 8.299], [4.579, 6.022, 11.103], [2.16, 6.698, 7.126], [0.964, 7.392, 9.34], [5.926, 3.298, 10.573], [4.944, 6.432, 6.663], [1.363, 0.512, 5.646], [7.762, 2.524, 8.912], [6.398, 10.376, 11.579], [7.773, 0.113, 7.891], [3.369, 0.668, 9.474], [8.379, 9.39, 5.72], [7.931, 6.023, 12.723], [7.14, 9.61, 6.777], [4.124, 10.233, 6.527], [3.674, 7.267, 7.298], [4.124, 8.941, 11.926], [10.28, 2.947, 6.127], [1.011, 6.722, 10.785], [5.728, 8.937, 11.778], [9.362, 0.539, 14.218], [7.474, 3.108, 10.393], [8.357, 4.455, 10.595], [0.056, 8.493, 7.183], [9.87, 8.713, 5.73], [2.608, 9.325, 11.59], [10.245, 1.713, 13.586], [10.048, 6.357, 11.261], [6.994, 4.556, 17.184], [6.298, 8.258, 13.131], [5.672, 1.995, 12.927], [9.252, 5.818, 6.18], [8.962, 2.128, 6.665], [6.047, 8.065, 10.461], [8.997, 5.247, 11.852], [9.746, 4.379, 5.536], [3.961, 7.389, 8.893], [6.796, 8.162, 7.441], [7.65, 5.815, 6.585], [4.055, 0.388, 8.02], [0.745, 3.134, 7.442], [1.65, 7.911, 11.77], [5.493, 6.651, 21.554], [8.9, 4.242, 19.1], [5.295, 0.308, 17.146], [1.112, 8.466, 13.899], [5.492, 2.767, 23.027], [7.056, 8.503, 18.964], [3.742, 4.063, 22.657], [1.877, 0.449, 17.878], [1.993, 2.768, 23.029], [7.244, 9.314, 22.655], [10.743, 0.284, 21.269], [7.242, 2.813, 21.073], [5.258, 9.32, 15.566], [5.495, 8.019, 23.025], [5.492, 10.46, 23.079], [5.345, 1.737, 15.792], [3.74, 2.812, 21.072], [10.625, 5.671, 15.863], [3.742, 9.314, 22.655], [10.703, 9.907, 17.44], [7.24, 4.063, 22.657], [0.244, 3.246, 19.044], [8.937, 9.341, 19.07], [1.949, 1.661, 19.46], [3.742, 0.285, 21.265], [6.931, 3.437, 14.758], [8.99, 6.65, 21.555], [10.746, 8.064, 21.068], [1.947, 9.407, 19.224], [7.726, 2.254, 17.23], [10.743, 9.311, 22.656], [3.406, 1.761, 17.318], [3.744, 5.536, 21.268], [10.033, 9.585, 14.196], [5.549, 1.716, 19.102], [1.992, 6.649, 21.553], [9.361, 3.769, 15.874], [0.41, 2.089, 17.361], [5.347, 6.963, 19.476], [8.993, 8.018, 23.026], [8.992, 10.46, 23.084], [7.184, 3.192, 19.004], [3.926, 3.44, 14.774], [1.017, 7.277, 17.011], [10.743, 2.811, 21.075], [8.951, 0.458, 17.77], [10.738, 8.216, 18.785], [3.82, 3.025, 18.943], [9.036, 1.674, 19.402], [5.494, 1.4, 21.554], [3.744, 8.063, 21.07], [1.992, 5.209, 23.08], [5.492, 5.209, 23.082], [5.377, 5.686, 17.847], [1.992, 1.4, 21.556], [8.994, 2.769, 23.03], [6.767, 7.224, 17.486], [4.269, 4.071, 17.242], [8.989, 5.209, 23.083], [7.241, 5.536, 21.267], [1.943, 6.843, 19.419], [7.246, 8.064, 21.069], [1.992, 8.018, 23.024], [7.245, 0.288, 21.267], [1.993, 10.459, 23.082], [3.647, 8.264, 18.943], [10.741, 4.063, 22.659], [7.182, 10.077, 17.448], [5.515, 4.328, 19.387], [9.203, 6.844, 19.372], [8.994, 1.401, 21.558], [10.74, 5.536, 21.269], [1.65, 5.51, 18.712], [3.795, 8.944, 15.821], [7.342, 7.475, 15.02], [4.012, 1.354, 10.778], [9.31, 5.639, 18.36], [9.021, 6.294, 16.837], [3.423, 9.716, 17.163], [1.301, 2.548, 11.702], [6.254, 8.536, 14.708], [2.164, 4.177, 19.243], [3.794, 6.988, 17.32], [4.181, 2.803, 16.217], [4.942, 2.596, 11.476], [5.634, 2.608, 14.44], [2.66, 2.455, 11.088], [2.658, 8.169, 15.152], [0.357, 5.038, 17.986], [2.481, 6.982, 16.321], [1.957, 10.043, 12.848], [5.268, 9.481, 18.959], [7.352, 7.099, 13.522], [7.774, 6.984, 16.362], [10.058, 2.385, 16.092], [9.85, 4.16, 12.698]]}, "run_times": ["melt and quench of 2 cells with the learned potential PET-MAD, 64 runs (168 atoms): 2,757 to 4,748 s each on 4 vCPUs (AMD EPYC, Intel Xeon).", "r²SCAN relaxation, 128 runs (168 atoms): 110 to 756 s each on 16 vCPUs (AMD EPYC, Intel Xeon).", "HSE06 single point, 4 runs (168 atoms): 396 to 638 s each on 16 vCPUs (AMD EPYC, Intel Xeon)."]}